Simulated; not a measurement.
{"material": "amorphous Nb₀.₇Mg₀.₃O₂.₀₅ on monolayer MoS₂", "family": "amorphous insulators on monolayer channels", "design": {"channel": "MoS2", "host": "Nb", "guest": "Mg", "share": 0.3, "nitrogen": 0}, "what": "one cell of amorphous Nb₀.₇Mg₀.₃O₂.₀₅", "formula": "Mg10Nb24O70", "method": "Quenched from the melt with the learned potential PET-MAD, which also gave the vibrations, and relaxed with its cell in r²SCAN (our DFT code). The gap with vibrations is from one snapshot, so its difference from the gap at rest is noisy. A gap is at Γ. It passes over one filled level for every 20 anions, and up to as many empty ones that are spread over fewer than ten atoms. The number of empty levels that are passed over is 1 in r²SCAN, 0 in HSE06, and in dielectric-dependent PBE0 0 at rest and 0 in the snapshot. So those four gaps may not all end on the same level. With no empty level passed over in each, and the same filled ones, the gaps would be 3.54, 4.61, 5.51 and 5.28 eV. Our DFT code is version 0.2.0, and VASP is version 6.6.1, in our patched build r10. PET-MAD gives forces in two ways, as the gradient of its energy and by a quicker direct prediction, which needn't agree with it. This cell was quenched with the gradient, and the glasses in the method's own check against measurements with the direct forces. The optical permittivity is from r²SCAN in VASP.", "check_against_measurements": {"summary": "This method failed its check, against 20 barriers for holes by photoemission on MoS₂ and WS₂ of one or more layers. A change of insulator was 1.31 eV off (root mean square), where 0.5 was allowed and predicting no change gives 1.28. The values were 1.0 eV off, and the worst, one each of TiO₂ and ZnO, 2.5 eV. Three changes of channel on silica were 0.95 eV off, against 0.57. Six conduction edges by internal photoemission were from 0.4 eV too low to 1.4 eV too high. These figures are from before hydrogen was tethered to the anions in the melt. The channel's gap, which the barrier for electrons subtracts, is unchecked, as are the density, the permittivity and the bonds.", "properties": {}}, "caveats": ["By our own rule, a cell is partly crystallised if its cations' strongest Bragg peak is over half a perfect crystal's. Glassy ones have 0.15 to 0.4 of it, and some lie between.", "The hybrid's gaps of these glasses can miss those of real films by about 2 eV either way. Silica's is 9.9 eV against a measured 8.9 (Afanas'ev and Stesmans, 2000)."], "quench_ps": 14.1, "partly_crystallised": false, "density_g_cm3": 3.786, "optical_permittivity_zz": 3.784, "gap_ev": {"r2scan": 3.665, "hse06": 4.615, "dielectric_dependent_pbe0": 5.515, "dielectric_dependent_pbe0_with_vibrations": 5.285}, "cations": {"Mg": {"anions_around": 4.8, "median_bond_angstrom": 2.032}, "Nb": {"anions_around": 5.25, "median_bond_angstrom": 1.94}}, "largest_force_left_ev_angstrom": 0.019, "structure_from_learned_potential": {"lattice_angstrom": [[11.676, 0.0, 0.0], [0.0, 11.676, 0.0], [0.0, 0.0, 11.676]], "sites_fractional": [["O", 0.3757, 0.5463, 0.1975], ["Mg", 0.1131, 0.0587, 0.9485], ["Nb", 0.9033, 0.191, 0.8493], ["Nb", 0.3, 0.2566, 0.7815], ["O", 0.5252, 0.8041, 0.7432], ["O", 0.1469, 0.5612, 0.705], ["O", 0.9112, 0.3357, 0.788], ["Nb", 0.5743, 0.1832, 0.4488], ["Mg", 0.3864, 0.1362, 0.2659], ["Nb", 0.7643, 0.5423, 0.7816], ["O", 0.1096, 0.5379, 0.1508], ["O", 0.254, 0.2419, 0.2635], ["Nb", 0.0461, 0.4386, 0.7361], ["Nb", 0.3006, 0.0668, 0.5487], ["O", 0.2692, 0.1613, 0.9065], ["O", 0.9748, 0.9773, 0.0169], ["O", 0.7136, 0.5772, 0.5188], ["O", 0.7359, 0.9254, 0.5518], ["Nb", 0.4875, 0.8623, 0.2033], ["O", 0.3764, 0.1763, 0.6719], ["Nb", 0.2689, 0.9036, 0.7626], ["Mg", 0.0311, 0.0445, 0.4348], ["O", 0.7733, 0.7612, 0.4073], ["O", 0.0811, 0.6256, 0.4855], ["O", 0.8807, 0.4078, 0.1027], ["O", 0.244, 0.2289, 0.5027], ["O", 0.1575, 0.3184, 0.7342], ["O", 0.0241, 0.1013, 0.8088], ["O", 0.6953, 0.088, 0.4], ["Nb", 0.3685, 0.0477, 0.0059], ["O", 0.0506, 0.4178, 0.3504], ["O", 0.6277, 0.902, 0.2678], ["Nb", 0.5789, 0.4995, 0.5364], ["O", 0.9901, 0.2199, 0.9962], ["O", 0.9403, 0.033, 0.5768], ["O", 0.8819, 0.8332, 0.1497], ["O", 0.5458, 0.4537, 0.0729], ["Nb", 0.8592, 0.2426, 0.0943], ["O", 0.08, 0.4676, 0.9071], ["O", 0.7474, 0.5288, 0.9414], ["O", 0.4324, 0.1677, 0.0926], ["O", 0.0004, 0.4057, 0.5806], ["Nb", 0.7822, 0.0848, 0.5984], ["O", 0.7798, 0.1886, 0.9661], ["O", 0.4088, 0.7568, 0.3019], ["O", 0.4925, 0.5462, 0.4081], ["Mg", 0.4913, 0.4966, 0.7821], ["O", 0.8936, 0.126, 0.1957], ["O", 0.391, 0.3752, 0.8255], ["Mg", 0.7141, 0.7482, 0.5748], ["O", 0.3808, 0.9705, 0.8538], ["O", 0.2878, 0.6047, 0.9904], ["Nb", 0.3516, 0.6025, 0.3412], ["O", 0.296, 0.7443, 0.7289], ["O", 0.5586, 0.7732, 0.5103], ["O", 0.479, 0.9315, 0.0559], ["O", 0.2004, 0.0346, 0.6772], ["O", 0.4353, 0.0965, 0.4501], ["O", 0.5178, 0.6113, 0.8996], ["Nb", 0.125, 0.5827, 0.0037], ["O", 0.3694, 0.9185, 0.5998], ["O", 0.1098, 0.8255, 0.6316], ["O", 0.5798, 0.3428, 0.5047], ["O", 0.3763, 0.9666, 0.2554], ["O", 0.7554, 0.7946, 0.9565], ["Nb", 0.7268, 0.4677, 0.0971], ["Nb", 0.4476, 0.5872, 0.0444], ["Nb", 0.9568, 0.9619, 0.1847], ["Nb", 0.0784, 0.5812, 0.3223], ["O", 0.8252, 0.4218, 0.3816], ["O", 0.6242, 0.1365, 0.6007], ["Mg", 0.534, 0.2919, 0.1442], ["Nb", 0.9259, 0.3343, 0.4563], ["O", 0.7004, 0.307, 0.1397], ["Mg", 0.6186, 0.7528, 0.8694], ["O", 0.5206, 0.2361, 0.3013], ["Mg", 0.2389, 0.8739, 0.316], ["O", 0.0944, 0.9341, 0.2497], ["O", 0.234, 0.0115, 0.0656], ["O", 0.2565, 0.4697, 0.3853], ["Mg", 0.0251, 0.9601, 0.7077], ["O", 0.019, 0.7022, 0.9775], ["O", 0.7973, 0.1026, 0.7547], ["Nb", 0.1872, 0.3113, 0.3809], ["O", 0.9208, 0.8679, 0.8088], ["O", 0.201, 0.0011, 0.4421], ["O", 0.7201, 0.686, 0.7399], ["O", 0.6478, 0.4541, 0.714], ["O", 0.8913, 0.9669, 0.3502], ["O", 0.3107, 0.6908, 0.5102], ["Nb", 0.1735, 0.6868, 0.6023], ["O", 0.5079, 0.7165, 0.1057], ["O", 0.477, 0.5815, 0.6379], ["O", 0.9423, 0.636, 0.2951], ["Nb", 0.4482, 0.764, 0.6162], ["Nb", 0.9066, 0.8287, 0.9557], ["Mg", 0.7914, 0.5946, 0.3589], ["O", 0.8289, 0.2306, 0.5324], ["O", 0.1495, 0.9089, 0.8593], ["O", 0.7165, 0.5685, 0.2089], ["O", 0.0371, 0.2158, 0.4006], ["O", 0.9158, 0.5509, 0.7392], ["O", 0.202, 0.6928, 0.3039], ["Nb", 0.7459, 0.913, 0.3861]]}, "structure_after_r2scan": {"lattice_angstrom": [[11.658, 0.089, -0.261], [0.089, 11.271, -0.046], [-0.261, -0.046, 11.999]], "sites_fractional": [["O", 0.3831, 0.535, 0.1944], ["Mg", 0.1099, 0.064, 0.9486], ["Nb", 0.8967, 0.2039, 0.8487], ["Nb", 0.2889, 0.2572, 0.7749], ["O", 0.5291, 0.8074, 0.7457], ["O", 0.1544, 0.5617, 0.6893], ["O", 0.8877, 0.3563, 0.7859], ["Nb", 0.5751, 0.1794, 0.4489], ["Mg", 0.3832, 0.1416, 0.2642], ["Nb", 0.7714, 0.5215, 0.7836], ["O", 0.1062, 0.5279, 0.1512], ["O", 0.2381, 0.23, 0.2695], ["Nb", 0.0436, 0.456, 0.7284], ["Nb", 0.305, 0.0735, 0.5518], ["O", 0.2686, 0.1666, 0.9031], ["O", 0.9781, 0.98, 0.0203], ["O", 0.7188, 0.5624, 0.5239], ["O", 0.7479, 0.916, 0.5507], ["Nb", 0.4918, 0.8638, 0.2065], ["O", 0.3803, 0.1855, 0.6722], ["Nb", 0.2731, 0.9109, 0.7617], ["Mg", 0.032, 0.037, 0.4501], ["O", 0.7781, 0.7503, 0.4134], ["O", 0.0847, 0.6359, 0.4741], ["O", 0.8815, 0.4138, 0.1032], ["O", 0.2402, 0.2387, 0.5082], ["O", 0.1409, 0.3151, 0.7294], ["O", 0.0187, 0.1117, 0.8107], ["O", 0.7036, 0.0811, 0.4062], ["Nb", 0.3668, 0.0555, 0.0071], ["O", 0.04, 0.4174, 0.356], ["O", 0.6357, 0.8958, 0.2731], ["Nb", 0.5785, 0.4993, 0.5442], ["O", 0.9903, 0.2293, 0.9936], ["O", 0.9407, 0.0333, 0.5835], ["O", 0.8889, 0.8276, 0.1439], ["O", 0.5474, 0.4497, 0.0673], ["Nb", 0.865, 0.2434, 0.0917], ["O", 0.0818, 0.4676, 0.8981], ["O", 0.7435, 0.5258, 0.9367], ["O", 0.4231, 0.1802, 0.0976], ["O", 0.9818, 0.419, 0.5791], ["Nb", 0.7821, 0.0825, 0.6018], ["O", 0.7819, 0.1899, 0.9621], ["O", 0.4168, 0.7513, 0.3004], ["O", 0.4874, 0.5402, 0.4154], ["Mg", 0.4887, 0.4933, 0.7831], ["O", 0.9043, 0.1274, 0.1947], ["O", 0.3738, 0.3829, 0.8221], ["Mg", 0.7264, 0.7383, 0.578], ["O", 0.3846, 0.9688, 0.8614], ["O", 0.2814, 0.6038, 0.9951], ["Nb", 0.3542, 0.5967, 0.3306], ["O", 0.3007, 0.7472, 0.7227], ["O", 0.5653, 0.7567, 0.522], ["O", 0.4836, 0.9431, 0.0683], ["O", 0.2062, 0.0505, 0.6795], ["O", 0.4301, 0.1041, 0.4482], ["O", 0.5105, 0.6119, 0.9025], ["Nb", 0.1215, 0.5753, 0.0077], ["O", 0.3773, 0.9273, 0.6064], ["O", 0.1115, 0.8364, 0.6269], ["O", 0.5752, 0.3377, 0.5101], ["O", 0.3794, 0.967, 0.2607], ["O", 0.7549, 0.8003, 0.9531], ["Nb", 0.7247, 0.4708, 0.0919], ["Nb", 0.4429, 0.5854, 0.04], ["Nb", 0.966, 0.9572, 0.1856], ["Nb", 0.0776, 0.5798, 0.3157], ["O", 0.8154, 0.4107, 0.3701], ["O", 0.619, 0.1185, 0.5951], ["Mg", 0.5399, 0.292, 0.1496], ["Nb", 0.9168, 0.3313, 0.4584], ["O", 0.7054, 0.3039, 0.1337], ["Mg", 0.6238, 0.743, 0.8654], ["O", 0.5282, 0.2303, 0.3004], ["Mg", 0.2489, 0.8705, 0.3238], ["O", 0.1077, 0.925, 0.242], ["O", 0.2358, 0.0133, 0.0617], ["O", 0.2501, 0.4673, 0.3749], ["Mg", 0.0249, 0.9617, 0.7169], ["O", 0.021, 0.7017, 0.979], ["O", 0.7948, 0.1078, 0.7543], ["Nb", 0.1778, 0.3088, 0.382], ["O", 0.9207, 0.8704, 0.8122], ["O", 0.2026, 0.9985, 0.4486], ["O", 0.7193, 0.6694, 0.7405], ["O", 0.643, 0.4438, 0.7158], ["O", 0.9055, 0.9567, 0.3493], ["O", 0.3106, 0.7079, 0.5044], ["Nb", 0.1782, 0.6955, 0.5911], ["O", 0.4992, 0.7176, 0.1062], ["O", 0.4718, 0.5782, 0.6417], ["O", 0.938, 0.634, 0.2911], ["Nb", 0.4531, 0.7636, 0.6198], ["Nb", 0.9063, 0.8322, 0.9551], ["Mg", 0.789, 0.5864, 0.3538], ["O", 0.8186, 0.2344, 0.5381], ["O", 0.1519, 0.9165, 0.8501], ["O", 0.7131, 0.5746, 0.2015], ["O", 0.0288, 0.2104, 0.4115], ["O", 0.9218, 0.5712, 0.7459], ["O", 0.2057, 0.6902, 0.2981], ["Nb", 0.7587, 0.9089, 0.3882]]}, "run_times": ["r²SCAN and HSE06 on the channel in our DFT code, 2 runs (3 to 12 atoms): 8 to 30 s each on 16 vCPUs (AMD EPYC, Intel Xeon).", "melt and quench of the film with PET-MAD, 16 runs (125 atoms): 2,096 to 6,480 s each on 4 vCPUs (AMD EPYC).", "relaxation of the sheet on the film with PET-MAD and D3, 16 runs (161 atoms): 483 to 1,402 s each on 4 vCPUs (AMD EPYC).", "r²SCAN+rVV10 relaxation of the stack in our DFT code, 16 runs (161 atoms): 61 to 208 s each on 16 vCPUs (AMD EPYC, Intel Xeon).", "melt, quench and vibrations of the glass with PET-MAD, on its energy's gradient, 6 runs (104 atoms): 3,598 to 3,818 s each on 4 vCPUs (AMD EPYC).", "r²SCAN relaxation of the glass in our DFT code, 6 runs (104 atoms): 143 to 731 s each on 16 vCPUs (AMD EPYC, Intel Xeon).", "levels of the glass in our DFT code, once with HSE06 and twice with dielectric-dependent PBE0, 6 runs (104 atoms): 203 to 387 s each on 16 vCPUs (AMD EPYC, Intel Xeon)."]}